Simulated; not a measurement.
{"formula": "BaLa2IrO6(O2)", "space_group": "P2/m", "property": "Bader charges", "method": {"name": "r²SCAN, with Bader's analysis of the density", "program": "our DFT code", "known_error": "In our tests on over 100 crystals, our DFT code's and VASP's mean charges of an element differed by 0.01 e in the median, and by about 0.3 e at most, in perchlorates, where our DFT code's match a calculation with all the electrons."}, "notes": ["Sites are numbered by element in the order of the structure's list, and are given only where an element's atoms differ by 0.05 e or more.", "A Bader charge is not an oxidation state: in a salt it's usually smaller, and in an alloy it also counts how the atoms share the space.", "Our own script averages the atoms' charges, and gives any maximum of the density on a bond between two like atoms of a non-metal or metalloid to those atoms.", "The values leave out spin–orbit coupling.", "The remaining notes are on the crystal's structure and ground state.", "With spin–orbit coupling a gap in r²SCAN is usually too narrow, so it needn't be nearer the real one than the gap without.", "The magnetic orders were compared without spin–orbit coupling, which is strong on Ir, and can change which is lowest.", "r²SCAN can choose the wrong magnetic order, or give one to a crystal that really has none."], "caution": "The crystal's structure or ground state is in some doubt; see the notes after the results.", "structure": {"cell": {"a": 4.39, "b": 5.42, "c": 7.226, "beta": 107.24}, "sites": [["Ba", "1a", 0, 0, 0], ["La", "2n", 0.3352, 0.5, 0.7004], ["Ir", "1g", 0.5, 0, 0.5], ["O", "2m", 0.3911, 0, 0.742], ["O", "2n", 0.167, 0.5, 0.001], ["O", "4o", 0.2081, 0.2632, 0.3864]], "relaxed_in": "r²SCAN", "starting_structure": "a calculated one from the Alexandria database"}, "values": {"mean_charges_e": {"Ba": 1.62, "La": 2.17, "Ir": 2.19, "O": -1.02}, "charges_of_unlike_sites_e": {"O1": -1.11, "O2": -0.75, "O3": -1.11}, "mean_basin_volumes_Å3": {"Ba": 22.4, "La": 17.2, "Ir": 10.5, "O": 12.1}}, "ground_state": {"method": "r²SCAN", "program": "our DFT code", "energy_above_hull_meV_per_atom": 44, "magnetic_order": "antiferromagnetic"}, "notes_on_the_results": {"notes": ["The remaining notes are on the crystal's structure and ground state.", "Without a U, the gap in r²SCAN of a compound with moments on an open d shell can be several times too narrow."]}, "run_times": {"this_property": ["Our DFT code, r²SCAN single point with Bader charges (24 atoms, 128 k-points, spin-polarised): 27 s on 16 vCPUs (AMD EPYC)."]}}